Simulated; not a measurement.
{"formula": "Na3Ca2PaS6", "space_group": "C2/m", "property": "orbital make-up of the electronic states", "method": {"name": "r²SCAN, with Löwdin's projections of the states", "program": "our DFT code", "known_error": "In our tests on 61 crystals, our DFT code and VASP agreed within 0.05 eV on a centre and 1 point on a share nine times in ten, but another choice of orbitals often changes a share by 10 to 60% of itself, and typically moves a centre by 0.1 eV, or by 0.3 for an early metal's d and 0.7 for a metal's p."}, "notes": ["Our DFT code projects the states on free atoms' orbitals, made orthogonal by Löwdin's method, and our own script averages over energy, so counts and shares are approximate.", "A shell's centre is the mean energy of the middle 80% of its filled states, over all its element's atoms, and its marks are the means around their 10% and 90% points. Its count includes its share of the bonds, so a formally empty shell has one too.", "Energies are from the valence-band top, and states are counted down to −12 eV, or −17 for Pa 6d and S 3p. A shell may have gaps between its marks, so its centre is a mean and needn't be a level. Weight in a distant band can pull a mark far out, and the centre too.", "In reality the 5f states of Pa are much changed by spin–orbit coupling and by correlation, which are left out, so their figures are only a rough guide.", "The shares of the highest filled and the lowest empty state are means over any states that are degenerate with them. Those within 0.3 eV can differ, since a flatter band nearby can outweigh that state.", "The rest of the states lies in shells that aren't named, such as most elements' outer s, or in no orbital, as between the atoms. Most metals' empty p shells aren't projected on, so their neighbours' counts and shares take in part of that weight.", "The empty d shell of Ca is projected on for the shares, and not for the counts.", "The d shells of Ca and Pa are wide enough to take in part of the neighbours' states, so their weight in the filled states can be too high.", "The remaining notes are on the crystal's structure and ground state.", "Few compounds of Pa have been made, so a missing competing phase is likelier than usual.", "The gap in r²SCAN is typically 20 to 30% too narrow, by our tests.", "With spin–orbit coupling a gap in r²SCAN is usually too narrow, so it needn't be nearer the real one than the gap without."], "structure": {"cell": {"a": 6.976, "b": 12.081, "c": 6.987, "beta": 109.54}, "sites": [["Na", "2a", 0, 0, 0], ["Na", "4g", 0, 0.3309, 0], ["Ca", "4h", 0, 0.1666, 0.5], ["Pa", "2d", 0, 0.5, 0.5], ["S", "4i", 0.2618, 0, 0.7271], ["S", "8j", 0.2343, 0.3424, 0.7304]], "relaxed_in": "r²SCAN", "starting_structure": "a calculated one from the Alexandria database"}, "values": {"filled_shells": {"Pa 6d": {"electrons_per_atom": 2.8, "centre_eV": null, "lower_mark_eV": null, "upper_mark_eV": -1.3}, "Pa 5f": {"electrons_per_atom": 1.7, "centre_eV": -0.69, "lower_mark_eV": -2.6, "upper_mark_eV": -0.3}, "S 3p": {"electrons_per_atom": 5.0, "centre_eV": -1.13, "lower_mark_eV": -2.3, "upper_mark_eV": -0.3}}, "shares_within_0.3_eV_of_the_valence_band_top_percent": {"S 3p": 89, "Pa 5f": 6, "Ca 3d": 3, "the rest": 2}, "shares_within_0.3_eV_of_the_conduction_band_bottom_percent": {"Pa 5f": 95, "Ca 3d": 2, "S 3p": 2, "the rest": 1}, "shares_of_the_highest_filled_state_percent": {"S 3p": 96, "Pa 5f": 2, "Pa 6d": 1, "the rest": 1}, "shares_of_the_lowest_empty_state_percent": {"Pa 5f": 96, "Ca 3d": 3, "the rest": 1}}, "ground_state": {"method": "r²SCAN", "program": "our DFT code", "energy_above_hull_meV_per_atom": 0, "magnetic_order": "none"}, "notes_on_the_results": {"notes": ["Part of Pa 6d lies far down, among the s bands, which pull its lower mark down to −11.0 eV, and can pull its centre too, which comes out at −3.60 eV, so neither is given as a value."]}, "run_times": {"this_property": ["Our DFT code, r²SCAN single point with density of states, 2 runs (12 atoms, 100 k-points, 900-point k-mesh for the density of states): 36 to 37 s each on 16 vCPUs (Intel Xeon).", "Of these, the runs added for the analysis of the shells (methods run: r²SCAN) used 9.6 vCPU-minutes.", "Of these, the runs added for the analysis of the band edges (methods run: r²SCAN) used 9.9 vCPU-minutes.", "A calculation may also rest on runs that weren't added for it."]}}